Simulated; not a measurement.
{"formula": "NbMoGe", "space_group": "Pnma", "property": "orbital make-up of the electronic states", "method": {"name": "r²SCAN, with Löwdin's projections of the states", "program": "our DFT code", "known_error": "In our tests on 61 crystals, our DFT code and VASP agreed within 0.05 eV on a centre and 1 point on a share nine times in ten, but another choice of orbitals often changes a share by 10 to 60% of itself, and typically moves a centre by 0.1 eV, or by 0.3 for an early metal's d and 0.7 for a metal's p."}, "notes": ["Our DFT code projects the states on free atoms' orbitals, made orthogonal by Löwdin's method, and our own script averages over energy, so counts and shares are approximate.", "A shell's centre is the mean energy of the middle 80% of its filled states, over all its element's atoms, and its marks are the means around their 10% and 90% points. Its count includes its share of the bonds, so a formally empty shell has one too.", "Energies are from the Fermi level, and states are counted down to −17 eV. A shell may have gaps between its marks, so its centre is a mean and needn't be a level. Weight in a distant band can pull a mark far out, and the centre too.", "Densities of states are of both spins, and are converged to about 5%, except beside narrow peaks and in dips. Those at the Fermi level are averaged over about 0.1 eV, so beside a steep edge they take in its tail.", "The rest of the states lies in shells that aren't named, such as most elements' outer s, or in no orbital, as between the atoms. Most metals' empty p shells aren't projected on, so their neighbours' counts and shares take in part of that weight."], "values": {"filled_shells": {"Nb 4d": {"electrons_per_atom": 4.3, "centre_eV": -2.68, "lower_mark_eV": -6.1, "upper_mark_eV": -0.5}, "Mo 4d": {"electrons_per_atom": 5.3, "centre_eV": -2.91, "lower_mark_eV": -5.7, "upper_mark_eV": -0.9}, "Ge 4s": {"electrons_per_atom": 1.2, "centre_eV": -10.08, "lower_mark_eV": -10.9, "upper_mark_eV": -7.1}, "Ge 4p": {"electrons_per_atom": 2.8, "centre_eV": -4.11, "lower_mark_eV": -5.8, "upper_mark_eV": -2.0}}, "states_at_the_fermi_level_per_eV_per_atom": 0.67, "mean_states_per_eV_per_atom_in_ranges_from_the_fermi_level": {"−1.5 to 0 eV": 0.44, "−0.3 to 0 eV": 0.66, "0 to 0.3 eV": 0.72, "0 to 1.5 eV": 0.83}, "shares_at_the_fermi_level_percent": {"Mo 4d": 46, "Nb 4d": 45, "Ge 4p": 5, "Ge 4s": 1, "the rest": 3}, "states_at_the_fermi_level_per_eV_per_atom_of_its_element": {"Nb 4d": 0.91, "Mo 4d": 0.93, "Ge 4s": 0.011, "Ge 4p": 0.094}}, "structure": {"cell": {"a": 6.885, "b": 3.424, "c": 8.224}, "sites": [["Nb", "4c", 0.0437, 0.25, 0.1608], ["Mo", "4c", 0.1339, 0.25, 0.5631], ["Ge", "4c", 0.2525, 0.25, 0.8579]], "relaxed_in": "r²SCAN", "starting_structure": "a calculated one from the Alexandria database"}, "ground_state": {"method": "r²SCAN", "program": "our DFT code", "energy_above_hull_meV_per_atom": 59, "magnetic_order": "none"}, "notes_on_the_results": {"notes": ["Within 1.5 eV of the Fermi level the density of states, per eV and atom and averaged over about 0.1 eV, is highest (1.37) at +1.45 eV. Within 1.5 eV of the Fermi level it is lowest (0.21) at −1.05 eV."]}, "run_times": {"this_property": ["Our DFT code, r²SCAN single point with density of states (12 atoms, 250 k-points, 1,520-point k-mesh for the density of states): 21 s on 16 vCPUs (AMD EPYC)."]}}